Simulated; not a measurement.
{"formula": "BaMg7Ag5", "space_group": "Imm2", "property": "optical response and colour of a metal", "method": {"name": "r²SCAN", "program": "dft", "known_error": "In our tests on 21 metals, its reflectance near 633 nm missed the measured one by 4 percentage points in the median, but by 19 to 28 in copper, TiN and AuAl₂, and in an earlier test by 38 in VN."}, "notes": ["The spectrum is that of independent particles, without local fields or spin–orbit coupling. The free electrons' damping isn't calculated, but taken as 0.1 eV. The transitions between bands are smeared by 0.1 eV, and their lifetimes, which would smooth peaks and dips, are left out.", "A reflectance is a flat surface's at normal incidence, and the colour is that of its mirror reflection in daylight. They and ε are means over polarisations. The film is free-standing and has that mean ε, and the sunlight is AM1.5G. The sphere is far smaller than the wavelength, and a value for a range is a mean over photon energy.", "r²SCAN puts the filled d bands of Ag too high, so any transitions from them begin too low, in a true metal by some tenths of an eV.", "The lowest plasmon is taken as the first energy at which ε₁ rises through zero with an ε₂ under 2, or under 5 if that zero is sharp. The strongest peak of energy loss can lie far higher. Over 8 eV ε₁ often grazes zero, so the plasmon can be many eV wide, and another zero could have counted. Its energy hasn't been tested against measurement."], "values": {"unscreened_plasma_energy_of_free_electrons_eV": 4.47, "polarisation_of_plasmon_and_onset": "none, as they are those of the mean ε", "lowest_plasmon_eV": 9.15, "interband_onset_eV": null, "reflectance_percent": {"450 nm": 67, "550 nm": 76, "633 nm": 83, "650 nm": 83}, "permittivity_at_633_nm": {"ε1": -16, "ε2": 7.4}, "interband_ε2": {"0.5 eV": 173, "0.75 eV": 74, "1 eV": 34, "1.25 eV": 19, "1.5 eV": 13, "2 eV": 6.9, "3 eV": 5.4, "5 eV": 2.9}, "plasmonic_quality_−ε1/ε2_at_633_nm": 2.2, "colour_CIELAB": {"L*": 90, "a*": 2, "b*": 7, "C*": 7}, "sunlight_absorbed_by_an_opaque_piece_percent": 19, "daylight_through_a_10_nm_film_percent": 41, "width_of_hyperbolic_range_eV": 0.0, "absorption_of_a_small_sphere_in_water_um2_per_um3": {"400 to 700 nm": 25, "700 to 1350 nm": 2.1}, "mean_interband_ε2_from_800_to_2500_nm": 51}, "structure": {"cell": {"a": 5.641, "b": 10.081, "c": 9.903}, "sites": [["Ba", "2a", 0, 0, 0], ["Mg", "2a", 0, 0, 0.3404], ["Mg", "2a", 0, 0, 0.6418], ["Mg", "2b", 0, 0.5, 0.2614], ["Mg", "4d", 0, 0.2835, 0.4937], ["Mg", "4d", 0, 0.3513, 0.9774], ["Ag", "2b", 0, 0.5, 0.7144], ["Ag", "8e", 0.2494, 0.2548, 0.2396]], "relaxed_in": "r²SCAN", "starting_structure": "a calculated one from the Alexandria database"}, "ground_state": {"method": "r²SCAN", "program": "dft", "energy_above_hull_meV_per_atom": 57, "magnetic_order": "none"}, "notes_on_the_results": {"notes": ["The free electrons' plasma energy is 4.47 eV (4.5 along a, 4.5 along b and 4.4 along c). With the transitions between bands, the lowest plasmon lies at 9.15 eV, where the mean ε₁ rises through zero and ε₂, with the free electrons' part, is 0.88.", "The mean ε₂ of the transitions between bands is already over 1 at 0.3 eV, the lowest energy that is looked at, so no onset is given. A clear window, in which it stays under 1 just above the plasmon, is looked for only where the plasmon lies under 5 eV.", "At 633 nm, depending on the polarisation, it reflects 83% along a, 80% along b and 84% along c, a contrast of 4 points.", "The absorption of a small sphere of it in water has no strong, clear peak between 0.5 and 5 eV, but rises to 159 μm² per μm³ by 5 eV. The sphere's plasmon needs ε₁ near −3.5 and a small ε₂."]}, "run_times": {"this_property": ["r²SCAN single point with independent-particle optics (13 atoms, 256 k-points, 128-point k-mesh for the optics, 175 bands, k·p interpolation between the k-points): 6.8 min on 4 vCPUs (Intel Xeon)."]}}